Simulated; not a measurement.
{"step": "HBr* → Br* + H*", "covered_by": "Br*, 8 in the cell, or 6.5 a nm²", "face": "tetragonal MoSi₂(112)", "about": "Part of a network of reactions for the thermal atomic layer deposition of MoSi2 on itself. The slab was cut from the crystal at rev-vdW-DF2's lattice (a = 3.215, c = 7.867 Å), and is 8.3 Å thick, with its lowest 57% of atoms held and Si outermost. In rev-vdW-DF2 it had the lowest surface energy of 19 endings of 9 low-index faces that aren't polar, each in its smallest cell, at chemical potentials midway between those of the film's equilibria with its two neighbouring solids. In rev-vdW-DF2's tests of this slab with Cl, CO and an adatom, a finer k-mesh than the energies' moved an energy of adsorption by up to 0.02 eV (1.8%), a wider cell (where the site was the same) by 0.03 eV (2.3%), and more held layers by 0.09 eV (7.4%), where the percentages are of those energies' mean size. Its outer atoms shift off their symmetric places, in patterns that lie within 0.02 eV a cell of one another. The film is taken to be this form of the crystal, though it may grow in another, or be amorphous.", "method": "Plane-wave PAW DFT in our DFT code. rev-vdW-DF2 made the structures and vibrations, from starts that learned potentials proposed, and r²SCAN+rVV10, optB88-vdW and RPBE are single points on those structures. optB88-vdW is close kin to rev-vdW-DF2, so their agreement shows little. RPBE has no dispersion, so it binds large fragments too weakly, to the slab and to each other. A star marks what is adsorbed. Energies are electronic, with no zero-point energy unless they say so. PET-MAD ran with D3 dispersion. The slab is Mo24Si60, with its lowest 48 atoms held, in a cell of 1.24 nm² by 27.5 Å, with a dipole correction. Its k-mesh is 2×2 shifted for structures and 3×3 for energies, which are extrapolated from a Gaussian smearing of 0.2 eV. Each energy had a search for lower electronic states. rev-vdW-DF2's also tested for a magnet, and the other methods have spin only where it found one. In a bond or a structure the slab's atoms are marked (s) and the layer's (l), and z is from the slab's highest atom under the layer alone. Atoms count as bonded within 1.22 times the sum of their covalent radii plus 0.1 Å, and hollows of different stacking aren't told apart. Wavenumbers are with the slab held still, so by the reduced mass the stretch of a bond to one of its atoms is too low, by up to about half where that atom is much the lighter. The layer is held still too, so the stretch of a heavy atom's bond to one of its light atoms can be several times too low. The layer's copies are spectators, and whatever the equation names is added to them. Every structure has that same count, which stay whole on the slab but are arranged anew, and its energy is taken against the layer alone, as its own search arranged it, which needn't be the lowest way. What is added can squeeze the spectators into the rest of a small cell, which can cost more than on a wide face at this coverage. Only a metal atom that is added, bare or in a complex, may bond to spectators, and not if one of its ligands is their like. Any other bond to one counts as another species, and so as another step. Whether such a layer would form, or last at a process's temperature, isn't tested here. Each reactant and product is at its lowest found, in a cell of its own with the whole layer.", "the_layer_alone_in_rev-vdW-DF2": {"copies_by_their_bonds": {"Br to 1 Si": 6, "Br to 1 Mo and 1 Si": 2}, "it_rebuilds_the_face": "It moves atoms of the slab by up to about 0.9 Å."}, "search": "The learned potential PET-MAD began 18 scans and 40 guesses with the bonds half made, tried tops in 96 further arrangements of the spectators, and refined the lowest. DFT tried 3 of its lowest paths, and a lower one may exist. Moves between sites, of the spectators too, are taken to be faster than the step.", "known_errors": ["Against 15 barriers of small molecules on Ru, Rh, Ir and NiAl, derived from measurements (three are those of functionals that match molecular beams, one of them RPBE), the mean absolute error was 0.41 eV (46% of the mean size) in rev-vdW-DF2, 0.50 (55%) in r²SCAN+rVV10, 0.35 (39%) in optB88-vdW and 0.16 (18%) in RPBE. On average rev-vdW-DF2 put the 7 from the gas 0.56 eV (77%) too low, the 5 splittings on the surface 0.29 eV (31%) too low and the 3 recombinations 0.28 eV (22%) too high. In rev-vdW-DF2, 29 differences between them of over 0.2 eV (0.87 on average) were 58% off, and 86% had the right sign. So rev-vdW-DF2 missed our pass mark (0.2 eV and 25%, with differences under 50% off and 85% right in sign). RPBE met it. Trends between faces are barely tested. No measured case had a halogen, a precursor or a large ligand, or was on Mo or a silicide.", "That check is of clean faces. Among spectators only two values were checked, water's binding among O on Ru and CO's barrier to burning among O on Rh (with 0.44 of a layer, against the measured 0.5), and the mean absolute error was 0.18 eV (20% of the mean size) in rev-vdW-DF2, 0.33 (37%) in r²SCAN+rVV10, 0.18 (21%) in optB88-vdW and 0.27 (30%) in RPBE. These are too few for a pass.", "A lower arrangement may exist. A fragment that is no step's reactant has seldom had such a start.", "Of 161 random states and tops on covered faces, a search twice as long from another seed found one lower by over 0.1 eV for 29 (18%), by 1.12 eV at most, and only a higher one for 25. It found one for 1 of the 2 that had none.", "In 14 random cases with no spin in the narrower cells, VASP's r²SCAN+rVV10 gave the saddles' heights over their two ends within 0.008 eV of this program's on average (1.0% of their mean size), and 0.04 eV at worst."], "outcome": "The top is a saddle that was converged on DFT's forces, with a negative curvature along its mode. DFT relaxations from its two sides gave the structures before and after it. Those could stop at 0.05 eV/Å, so either may be a shelf and no true minimum.", "top_above_the_reactants_eV": {"covered": {"rev-vdW-DF2": 0.36, "r²SCAN+rVV10": 0.29, "optB88-vdW": 0.46, "RPBE": 1.0, "range": "0.71 eV, 135% of their mean size (0.17 eV without RPBE)"}, "clean": {"rev-vdW-DF2": 0.05, "r²SCAN+rVV10": 0.08, "optB88-vdW": 0.04, "RPBE": 0.09}}, "top_above_the_free_molecule_eV": {"covered": {"rev-vdW-DF2": 0.13, "r²SCAN+rVV10": 0.05, "optB88-vdW": 0.18, "RPBE": 1.05, "range": "1.00 eV, 284% of their mean size (0.13 eV without RPBE)", "signs": "agree"}, "clean": {"rev-vdW-DF2": -0.26, "r²SCAN+rVV10": -0.24, "optB88-vdW": -0.3, "RPBE": 0.11}}, "top_above_the_products_eV": {"covered": {"rev-vdW-DF2": 1.33, "r²SCAN+rVV10": 1.4, "optB88-vdW": 1.44, "RPBE": 1.36, "range": "0.11 eV, 8% of their mean size (0.11 eV without RPBE)"}, "clean": {"rev-vdW-DF2": 1.83, "r²SCAN+rVV10": 2.06, "optB88-vdW": 1.87, "RPBE": 1.89}}, "reaction_energy_eV": {"covered": {"rev-vdW-DF2": -0.97, "r²SCAN+rVV10": -1.11, "optB88-vdW": -0.99, "RPBE": -0.36, "range": "0.75 eV, 87% of their mean size (0.14 eV without RPBE)", "signs": "agree"}, "clean": {"rev-vdW-DF2": -1.78, "r²SCAN+rVV10": -1.98, "optB88-vdW": -1.83, "RPBE": -1.8}}, "rise_of_the_top_from_the_clean_face_eV": {"rev-vdW-DF2": 0.39, "r²SCAN+rVV10": 0.29, "optB88-vdW": 0.47, "RPBE": 0.94, "range": "0.65 eV, 124% of their mean size (0.18 eV without RPBE)", "signs": "agree"}, "rates": {"about": "By transition-state theory, at kT/h over the highest in free energy of the top and the two sides, with no tunnelling, diffusion or count of equivalent paths. Where two fragments meet, a constant is per site, and is to be multiplied by both coverages. The adsorbate's atoms vibrate harmonically on a rigid slab, with imaginary modes and those under 50 cm⁻¹ raised to that, which understates the entropy of what is loosely bound. They leave out the layer's own vibrations and the entropy of its arrangements.", "°C": [200, 300, 400], "forward": {"rev-vdW-DF2_zero_point_change_to_the_top_eV": -0.09, "rev-vdW-DF2_prefactor_over_the_top_at_300_°C_per_s": "7.4e+11", "log10_rate_constant_per_s": {"rev-vdW-DF2": [9.0, 9.5, 9.8], "r²SCAN+rVV10": [9.7, 10.1, 10.3], "optB88-vdW": [7.9, 8.6, 9.1], "RPBE": [2.1, 3.8, 5.1], "range": [7.6, 6.3, 5.2], "range_without_RPBE": [1.8, 1.5, 1.2]}}, "backward": {"rev-vdW-DF2_zero_point_change_to_the_top_eV": -0.09, "rev-vdW-DF2_prefactor_over_the_top_at_300_°C_per_s": "1.5e+13", "log10_rate_constant_per_s": {"rev-vdW-DF2": [-0.1, 2.3, 3.9], "r²SCAN+rVV10": [-0.9, 1.6, 3.4], "optB88-vdW": [-1.3, 1.2, 3.1], "RPBE": [-0.5, 2.0, 3.7], "range": [1.2, 1.1, 0.8], "range_without_RPBE": [1.2, 1.1, 0.8]}}, "from_the_gas": {"about": "Of an ideal gas that is trapped at every collision, and then either leaves or takes this step, on 15 sites a nm². It assumes a free way to where the path begins, which may be a ready hole in the layer, so the real chance may be orders of magnitude lower.", "collisions_per_site_and_s_at_10_Pa": [9000.0, 8200.0, 7500.0], "log10_chance_per_collision_if_the_way_in_is_free": {"rev-vdW-DF2": [-3.4, -3.1, -2.9], "r²SCAN+rVV10": [-2.5, -2.4, -2.3], "optB88-vdW": [-3.8, -3.5, -3.2], "RPBE": [-13.2, -11.2, -9.8], "range": [10.7, 8.8, 7.5], "range_without_RPBE": [1.3, 1.1, 0.9]}}}, "in_rev-vdW-DF2": {"apart": {"HBr*": "it lies clear of the slab", "Br*": "Br to 1 Mo and 1 Si", "H*": "H to 1 Mo"}, "along_the_path": {"before": {"eV_against_the_top_on_the_structures_mesh": -0.36, "parting_Br1–H2_Å": 1.46, "bonded": "it lies clear of the slab"}, "top": {"eV_against_the_top_on_the_structures_mesh": 0.0, "parting_Br1–H2_Å": 1.67, "bonded": "Br to 1 Si"}, "after": {"eV_against_the_top_on_the_structures_mesh": -0.77, "parting_Br1–H2_Å": 2.71, "bonded": "Br to 1 Si; H to 1 Mo"}}, "at_the_top": {"bonds_to_the_slab_Å": {"Br1–Si(s)": [2.83]}, "own_bonds_Å": {"Br1–H2": 1.67}, "bader_charge_e": -0.25, "bader_charges_e": {"Br1": -0.3, "H2": 0.05}, "work_function_eV": {"the_layer_alone": 5.46, "with_it": 5.36}, "wavenumbers_cm-1": "563i 65 81 162 537 745", "to_the_nearest_spectators_Å": ["Br1–Br(l) 3.51", "Br1–Br(l) 3.57", "Br1–Br(l) 3.83"], "structure_Å": "Br1 0.00 0.00 2.07; H2 -0.97 0.41 0.77; Si(s) 1.01 0.06 -0.57; Br(l) 1.43 -3.09 1.24; Br(l) -3.49 -0.74 2.23; Br(l) 3.77 -0.63 2.21"}}, "notes_on_the_results": {"doubts": ["HBr*, with the layer, moves an atom of the slab by about 0.9 Å, so it doesn't simply lie on the face as that was cut.", "Br*, with the layer, moves an atom of the slab by about 1.49 Å, so it doesn't simply lie on the face as that was cut.", "H*, with the layer, moves an atom of the slab by about 0.88 Å, so it doesn't simply lie on the face as that was cut.", "The top, with the layer, moves an atom of the slab by about 0.91 Å, so it doesn't simply lie on the face as that was cut."]}, "run_times": ["a search for a fragment's layers with the learned potential PET-MAD (102 atoms): 2,178 s on 16 vCPUs (AMD EPYC).", "anneals by molecular dynamics, and relaxations with a learned potential, and not DFT (92 atoms): 84 s on one shared H100.", "relaxations with a learned potential, and not DFT (92 atoms): 2 s on one shared H100.", "rev-vdW-DF2 relaxation of a slab in our DFT code, 5 runs (92 atoms): 58 to 86 s each on 16 vCPUs (AMD EPYC).", "rev-vdW-DF2 single point on a slab in our DFT code, with a search for lower electronic states, 4 runs (92 to 94 atoms): 41 to 374 s each on 16 vCPUs (AMD EPYC, Intel Xeon).", "a search for a fragment's poses with the learned potential PET-MAD (86 atoms): 193 s on 16 vCPUs (AMD EPYC).", "a search for a step's saddles with the learned potential PET-MAD, 2 runs (86 to 94 atoms): 1,060 to 2,937 s each on 16 vCPUs (AMD EPYC, Intel Xeon).", "a search for a fragment's poses among spectators with the learned potential PET-MAD (94 atoms): 835 s on 16 vCPUs (Intel Xeon).", "rev-vdW-DF2 search for a saddle and its ends in our DFT code, with the learned potential PET-MAD choosing the steps (94 atoms): 720 s on 16 vCPUs (AMD EPYC).", "r²SCAN+rVV10 single point on a slab in our DFT code, with a search for lower electronic states, 2 runs (92 to 94 atoms): 99 to 133 s each on 16 vCPUs (AMD EPYC).", "optB88-vdW single point on a slab in our DFT code, with a search for lower electronic states, 2 runs (92 to 94 atoms): 49 to 69 s each on 16 vCPUs (AMD EPYC, Intel Xeon).", "RPBE single point on a slab in our DFT code, with a search for lower electronic states, 2 runs (92 to 94 atoms): 52 to 66 s each on 16 vCPUs (Intel Xeon).", "rev-vdW-DF2 force constants of an adsorbate by finite differences in our DFT code (94 atoms): 129 s on 16 vCPUs (AMD EPYC)."]}